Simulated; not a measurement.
{"formula": "Cu2MgO4", "space_group": "I4_1/a", "property": "electric field gradients and quadrupole couplings", "method": {"name": "r²SCAN", "program": "dft", "known_error": "In our tests on 74 crystals, 83 quadrupole couplings of various elements lay typically 10% from the measured ones, and within 25% four times in five, though small ones can be far off."}, "notes": ["The gradients are for atoms at rest. Vzz is the tensor's principal value of largest size. A coupling is the size of eQVzz/h, for the isotope's tabulated quadrupole moment Q (Stone, IAEA, INDC(NDS)-0833, 2021).", "The remaining notes are on the crystal's structure and ground state.", "In our tests on oxides and fluorides of Cu or Ag that is beyond divalent, the gap in r²SCAN was typically 45 to 65% narrower than HSE06's, which may itself be too wide."], "structure": {"origin_choice": 2, "cell": {"a": 5.368, "c": 9.313}, "sites": [["Cu", "8c", 0, 0, 0], ["Mg", "4b", 0, 0.25, 0.625], ["O", "16f", 0.1569, 0.0468, 0.8272]], "relaxed_in": "r²SCAN", "starting_structure": "a calculated one from the Alexandria database"}, "values": {"sites": {"Cu": {"Vzz_1e21_V_per_m2": -9.51, "asymmetry": 0.32, "Vzz_axis": "at 86° to its shortest bond (to O)", "isotope": "63Cu", "quadrupole_coupling_size_MHz": 50.6, "highest_NQR_line_MHz": 25.7}, "Mg": {"Vzz_1e21_V_per_m2": 0.87, "asymmetry": 0.0, "isotope": "25Mg", "quadrupole_coupling_size_MHz": 4.18, "highest_NQR_line_MHz": 1.25}, "O": {"Vzz_1e21_V_per_m2": -11.8, "asymmetry": 0.6, "isotope": "17O", "quadrupole_coupling_size_MHz": 7.31, "highest_NQR_line_MHz": 2.07}}}, "ground_state": {"method": "r²SCAN", "program": "dft", "energy_above_hull_meV_per_atom": 12, "magnetic_order": "none"}, "notes_on_the_results": {"notes": ["By Löwdin's projections, Cu's d orbitals hold 9.17 electrons, and dxy + dx²−y² − (dxz + dyz)/2 − dz² is −0.65, with z along the axis of Vzz. These counts move charge from anions to cations, so they compare only between sites with like neighbours, and to about 0.03 electron. A positive imbalance makes Vzz more positive, but uneven p orbitals, which aren't counted, often outweigh it."]}, "run_times": {"this_property": ["r²SCAN single point with electric field gradients (14 atoms, 300 k-points): 12 s on 4 vCPUs (AMD EPYC).", "r²SCAN single point (14 atoms, 300 k-points): 14 s on 4 vCPUs (AMD EPYC).", "Together these used 1.7 vCPU-minutes."]}}